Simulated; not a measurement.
{"formula": "Mg2RhPt", "space_group": "Fm-3m", "property": "surface energy and work function", "of": {"face": "(1 0 0)", "termination": "half a plane of RhPt, with 2 Mg at 1.55 Å beneath it as cut"}, "method": {"name": "r²SCAN on a slab", "program": "dft", "known_error": "In our r²SCAN tests, work functions were 0.2 eV too low on average and up to 0.7 (37 faces of 16 crystals), and five elements' mean surface energies within 21% of measurement; compounds' are untested."}, "notes": ["The surface stress is rough: in our test on one face of a metal, it went from 0.8 to 1.9 N/m with the mesh and the thickness.", "The cut leaves half of one plane on each side, and a face that ends in a whole plane can have very different values.", "The cut breaks 20.7 Mg–Pt (2.69 Å), 20.7 Mg–Rh (2.69 Å), 20.7 Rh–Pt (3.11 Å) and 10.4 Mg–Mg (3.11 Å) bonds per nm², for the two new faces together.", "The slab is bare and stoichiometric. A learned potential (PET-OMat) chose its cut and starting positions, from which r²SCAN relaxed it. A reconstruction may have been missed, and no other thickness was tried.", "The values leave out spin–orbit coupling."], "values": {"surface_energy_J_per_m2": 2.01, "work_function_eV": 4.1, "tensile_surface_stress_averaged_over_directions_N_per_m": 0.5, "outer_atoms_move_out_from_slab_middle_A": {"Rh": -0.23, "Pt": -0.24}}, "structure": {"cell": {"a": 6.21}, "sites": [["Mg", "8c", 0.25, 0.25, 0.25], ["Rh", "4a", 0, 0, 0], ["Pt", "4b", 0.5, 0.5, 0.5]], "relaxed_in": "r²SCAN", "starting_structure": "a calculated one from the Open Quantum Materials Database", "slab": {"atoms": 40, "thickness_A": 15.5, "surface_cell": {"a": 6.21, "b": 6.21, "gamma": 90.0}}}, "ground_state": {"method": "r²SCAN", "program": "dft", "energy_above_hull_meV_per_atom": 0, "magnetic_order": "none"}, "notes_on_the_results": {"notes": ["Another cut of this face gives 1.98 J/m², as the mean of its two sides."]}, "run_times": {"this_property": ["The learned potential PET-OMat, first guess at the structure, which DFT may not use (4 atoms): 10 s on 4 vCPUs (AMD EPYC).", "The learned potential PET-OMat, screening and relaxations of candidate slabs, 3 runs (at most 112 atoms): from 24 s (1 face) to 55 s (8 faces) on 16 vCPUs, summing to 1.7 min.", "r²SCAN relaxation in a fixed cell, 6 runs (cell with vacuum): from 21 s (20 atoms, 81 k-points, 4 steps) to 63 s (40 atoms, 36 k-points, 4 steps) on 16 vCPUs (Intel Xeon), summing to 3.8 min.", "r²SCAN single point, 6 runs: from 22 s (8 atoms, 1,976 k-points) to 97 s (40 atoms, 81 k-points, cell with vacuum) on 16 vCPUs, summing to 5.8 min.", "r²SCAN single point, 5 runs: from 45 s (4 atoms, 3,211 k-points) to 87 s (4 atoms, 3,510 k-points) on 4 vCPUs (Intel Xeon), summing to 5.4 min.", "Together these used 3.4 vCPU-hours.", "These runs were for 6 cuts of its faces together."]}}